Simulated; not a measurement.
{"formula": "Lu2Cu(SO4)2(TeO3)2", "space_group": "P-1", "property": "orbital make-up of the electronic states", "method": {"name": "r²SCAN+U (U = 3 eV on Cu), with Löwdin's projections of the states", "program": "our DFT code", "known_error": "In our tests on eleven compounds of Cr to Ni, VASP's U, which acts on other orbitals than our DFT code's, gave the d states 1 to 9 points more of the valence edge, in one made the lowest empty state another band's, and moved the d states' centre up by up to 0.4 eV and the anion's p down by up to 0.6 in the five where those were compared, while another choice of orbitals often changes a share by 10 to 60% of itself."}, "notes": ["Our DFT code projects the states on free atoms' orbitals, made orthogonal by Löwdin's method, and our own script averages over energy, so counts and shares are approximate.", "A shell's centre is the mean energy of the middle 80% of its filled states, over all its element's atoms, and its marks are the means around their 10% and 90% points. Its count includes its share of the bonds, so a formally empty shell has one too.", "What a shell has below the lowest energy that is counted, as in the 2s bands of N, O and F, is left out, so its count can be short.", "Energies are from the valence-band top, and states are counted down to −12 eV, or −17 for Te 5s. A shell may have gaps between its marks, so its centre is a mean and needn't be a level. Weight in a distant band can pull a mark far out, and the centre too.", "The U lowers the filled states of the shell that it acts on and raises the empty ones, so these figures depend on its size.", "The shares of the highest filled and the lowest empty state are means over any states that are degenerate with them. Those within 0.3 eV can differ, since a flatter band nearby can outweigh that state.", "The rest of the states lies in shells that aren't named, such as most elements' outer s, or in no orbital, as between the atoms. Most metals' empty p shells aren't projected on, so their neighbours' counts and shares take in part of that weight.", "The d shell of Lu is wide enough to take in part of the neighbours' states, so its weight in the filled states can be too high.", "r²SCAN puts Lu's filled 4f levels too high, so their centre is too shallow.", "These states are calculated without spin–orbit coupling, which would split Lu 4f and Te 5p.", "The remaining notes are on the crystal's structure and ground state.", "In our tests on ten oxides and oxychlorides of divalent Cu, the gap in r²SCAN with a U missed measured ones by 0.4 eV on average, and was from 1.0 too narrow to 0.4 too wide.", "r²SCAN+U can choose the wrong magnetic order, or give one to a crystal that really has none."], "caution": "The crystal's structure or ground state is in some doubt; see the notes after the results.", "values": {"filled_shells": {"Lu 5d": {"electrons_per_atom": 1.2, "centre_eV": -3.76, "lower_mark_eV": -7.6, "upper_mark_eV": -1.1}, "Lu 4f": {"electrons_per_atom": 14.0, "centre_eV": -2.01, "lower_mark_eV": -2.4, "upper_mark_eV": -1.6}, "Cu 3d": {"electrons_per_atom": 9.2, "centre_eV": -3.02, "lower_mark_eV": -5.3, "upper_mark_eV": -0.9}, "Te 5s": {"electrons_per_atom": 1.4, "centre_eV": -8.1, "lower_mark_eV": -9.9, "upper_mark_eV": -1.3}, "Te 5p": {"electrons_per_atom": 1.9, "centre_eV": -4.08, "lower_mark_eV": -5.9, "upper_mark_eV": -1.2}, "S 3p": {"electrons_per_atom": 1.2, "centre_eV": -6.29, "lower_mark_eV": -6.8, "upper_mark_eV": -3.6}, "O 2p": {"electrons_per_atom": 4.9, "centre_eV": -2.83, "lower_mark_eV": -6.6, "upper_mark_eV": -0.5}}, "shares_within_0.3_eV_of_the_valence_band_top_percent": {"O 2p": 77, "Cu 3d": 18, "Lu 4f": 1, "Lu 5d": 1, "the rest": 2}, "shares_within_0.3_eV_of_the_conduction_band_bottom_percent": {"Cu 3d": 67, "O 2p": 24, "Te 5p": 3, "Lu 5d": 1, "the rest": 5}, "shares_of_the_highest_filled_state_percent": {"O 2p": 73, "Cu 3d": 22, "Lu 4f": 1, "the rest": 2}, "shares_of_the_lowest_empty_state_percent": {"Cu 3d": 68, "O 2p": 24, "Te 5p": 3, "the rest": 5}}, "structure": {"cell": {"a": 5.334, "b": 8.097, "c": 8.12, "alpha": 114.72, "beta": 105.91, "gamma": 96.86}, "sites": [["Lu", "2i", 0.3283, 0.2669, 0.4667], ["Cu", "1a", 0, 0, 0], ["Te", "2i", 0.3738, 0.7364, 0.8581], ["S", "2i", 0.0909, 0.7732, 0.2718], ["O", "2i", 0.0368, 0.251, 0.9239], ["O", "2i", 0.0579, 0.8055, 0.7716], ["O", "2i", 0.11, 0.3202, 0.6768], ["O", "2i", 0.1999, 0.9748, 0.4173], ["O", "2i", 0.3183, 0.684, 0.2803], ["O", "2i", 0.3723, 0.5769, 0.61], ["O", "2i", 0.3865, 0.0747, 0.1512]], "relaxed_in": "r²SCAN+U (U = 3 eV on Cu)", "starting_structure": "a measured one from the Crystallography Open Database"}, "ground_state": {"method": "r²SCAN+U", "program": "our DFT code", "energy_above_hull_meV_per_atom": 0, "magnetic_order": "antiferromagnetic"}, "notes_on_the_results": {"notes": ["The remaining notes are on the crystal's structure and ground state.", "The electrons with a U may settle in several states, and this is the lowest that a search found in this cell."]}, "run_times": {"this_property": ["Our DFT code, r²SCAN+U single point with density of states (42 atoms, 48 k-points, 384-point k-mesh for the density of states, spin-polarised): 5.1 min on 16 vCPUs (AMD EPYC)."]}}